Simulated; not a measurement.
{"case": "B in place of Al, Ga or In at the interface of In₀.₅Al₀.₅As on In₀.₅Ga₀.₅As(001)", "method": "The results below are calculated by density functional theory, and not measured. Each follows the name of its functional. The learned potential PET-MAD relaxed 144 starting structures. From its lowest, r²SCAN in our DFT code (PAW, 500 eV, Gaussian smearing of 0.1 eV) relaxed 11 to 0.02 eV/Å on a shifted 3×3 k-mesh, and gave the listed sites' values on 5×5. The cell keeps the clean superlattice's size. HSE06, also in our DFT code, ran on the whole cell at r²SCAN's structures. Its value is its difference from r²SCAN on 2×2, added to r²SCAN's. Taking that on 2×2 with another shift instead moves the energies and shifts that are given by up to 0.01 eV. Band edges are the bulk crystal's in the same functional, placed in the cell by the potential at its atoms. For the lower density, only each region's lowest site, and any undistorted rival of a distorted one, were relaxed again by r²SCAN in a wider cell, with spin where they had it and values on 3×3. The meshes leave a change of under about 0.03 eV between the densities unresolved. A site has spin only where a moment is given. Nothing has spin–orbit coupling.", "check_against_measurements": "Eight partition energies, of B, P and As between Si or Ge and SiGe and of Be and Zn at junctions on GaAs and InP, were compared with values worked out from measured concentrations, after scaling to the measured alloy where that differed. r²SCAN had the preferred side right in all eight and missed them by 0.05 eV (root mean square), and HSE06 by 0.07 eV, against 0.12 eV for guessing no preference. Arsenic was tested only against Ge, and the values on Si are means over two ordered alloys, of which that with 25% Ge gave P no preference. No measurement tested the segregation energies to the interface itself, the shifts, the offsets, any interstitial, any other dopant or host, or any other sort of junction.", "numerical_checks": "In 13 cases at such junctions, r²SCAN single points in VASP came within 0.02 eV of our DFT code's for one segregation energy each and any shift, and a finer k-mesh moved those by up to 0.02 eV. A longer search found no lower site for that energy. In eight more, with Li, Na, Cu, Br, Tl, Pb, Sc and Cd, r²SCAN in VASP came within 0.03 eV.", "limits": "This is one ordered interface at 0 K, with one dopant atom in each cell. It has no steps, dislocations, vacancies, clusters or second phases, which can dominate a real sample, and nothing tests whether so much of the dopant would dissolve.", "interface": "Calculated figures here are r²SCAN's, unless another method is named. The cell is a coherent (001) superlattice of 29 Å of In₀.₅Ga₀.₅As and 29 Å of In₀.₅Al₀.₅As, in the zinc-blende structure, at r²SCAN's lattice constant of In₀.₅Ga₀.₅As (a = 5.890 Å). The In₀.₅Al₀.₅As is stretched by 0.1% in the plane. The In₀.₅Ga₀.₅As is an ordered stand-in for the random alloy, in which every As has two In and two Ga neighbours. Its cations have the CuAu order, along an axis in the interface's plane. The In₀.₅Al₀.₅As is an ordered stand-in for the random alloy, in which every As has two In and two Al neighbours. Its cations have the CuAu order, along an axis in the interface's plane. The two crystals share a plane of As at each interface, which is counted with the crystal below it. The atoms and the period were relaxed in r²SCAN from the ideal lattice's sites. No intermixed or stepped interface was tried, and there are no dislocations.", "definitions": "The segregation energy is that of the cell with B on the lowest site found at the interface, less that with it on the lowest found in one side's interior, both in place of Al, Ga or In. It is negative where the dopant prefers the interface, which reaches from about 4.6 Å under the boundary to 3.7 Å over it. The boundary is the height at which In₀.₅Ga₀.₅As, below, meets In₀.₅Al₀.₅As. The energies in sites count from that lowest site at the interface. Every cell is neutral and has one dopant, so in an interior too the dopants form a sheet. Its carriers can pass to the other side, 1 to 2 nm away, so that reference isn't a bulk crystal's at a set Fermi level. The shift is the rise that the dopant gives to the bands of In₀.₅Al₀.₅As against those of In₀.₅Ga₀.₅As, from the electrostatic potential at each side's deep atoms, followed along its slope to the boundary. Only one of the cell's two interfaces is doped. An offset is the edge of In₀.₅Al₀.₅As less that of In₀.₅Ga₀.₅As. Sites that replace different atoms are compared at the chemical potentials that the crystals InAs, GaAs and AlAs set. It wasn't tried in place of As or as an interstitial, where it may lie lower.", "dopant_density_in_1e14_per_cm2": 1.44, "segregation_energy_eV": {"from the interior of In₀.₅Ga₀.₅As": {"r2SCAN": 0.0, "HSE06": 0.0}, "from the interior of In₀.₅Al₀.₅As": {"r2SCAN": -0.09, "HSE06": -0.07}}, "band_offset_shift_eV": {"r2SCAN": -0.01, "HSE06": 0.0}, "lowest_site_at_the_interface": {"relaxed_in": "r2SCAN", "place": "the fourth atomic layer of In₀.₅Ga₀.₅As", "sort": "in place of Ga", "height_over_the_boundary_A": -4.4, "neighbours": "4 As at 2.19 Å", "replaces_atom": 67}, "partition_energy_eV": {"inside In₀.₅Al₀.₅As less inside In₀.₅Ga₀.₅As": {"r2SCAN": 0.08, "HSE06": 0.07}}, "band_offsets_eV": {"r2SCAN": {"clean": {"valence": -0.21, "conduction": 0.67}, "doped": {"valence": -0.22, "conduction": 0.66}}, "HSE06": {"clean": {"valence": -0.21, "conduction": 0.61}, "doped": {"valence": -0.21, "conduction": 0.61}}}, "at_a_lower_density_in_r2SCAN": {"dopant_density_in_1e14_per_cm2": 0.72, "segregation_energy_eV": {"from the interior of In₀.₅Ga₀.₅As": 0.0, "from the interior of In₀.₅Al₀.₅As": -0.09}, "band_offset_shift_eV": 0.0, "neighbours_at_the_interface": "4 As at 2.18 Å"}, "sites": [{"relaxed_in": "r2SCAN", "place": "the interior of In₀.₅Ga₀.₅As", "sort": "in place of Ga", "height_over_the_boundary_A": -16.2, "neighbours": "4 As at 2.19 Å", "replaces_atom": 35, "counts_as_the_interface": false, "energy_eV": {"r2SCAN": 0.0, "HSE06": 0.0}}, {"relaxed_in": "r2SCAN", "place": "the interior of In₀.₅Ga₀.₅As", "sort": "in place of In", "height_over_the_boundary_A": -16.2, "neighbours": "4 As at 2.20 Å", "replaces_atom": 33, "counts_as_the_interface": false, "energy_eV": {"r2SCAN": 0.02}}, {"relaxed_in": "r2SCAN", "place": "the eighth atomic layer of In₀.₅Ga₀.₅As", "sort": "in place of Ga", "height_over_the_boundary_A": -10.3, "neighbours": "4 As at 2.19 Å", "replaces_atom": 51, "counts_as_the_interface": false, "energy_eV": {"r2SCAN": 0.0}}, {"relaxed_in": "r2SCAN", "place": "the fourth atomic layer of In₀.₅Ga₀.₅As", "sort": "in place of In", "height_over_the_boundary_A": -4.4, "neighbours": "4 As at 2.20 Å", "replaces_atom": 65, "counts_as_the_interface": true, "energy_eV": {"r2SCAN": 0.03}, "band_offset_shift_eV": {"r2SCAN": 0.0}}, {"relaxed_in": "r2SCAN", "place": "the fourth atomic layer of In₀.₅Ga₀.₅As", "sort": "in place of Ga", "height_over_the_boundary_A": -4.4, "neighbours": "4 As at 2.19 Å", "replaces_atom": 67, "counts_as_the_interface": true, "energy_eV": {"r2SCAN": 0.0, "HSE06": 0.0}, "band_offset_shift_eV": {"r2SCAN": -0.01, "HSE06": 0.0}}, {"relaxed_in": "r2SCAN", "place": "the second atomic layer of In₀.₅Ga₀.₅As", "sort": "in place of Ga", "height_over_the_boundary_A": -1.5, "neighbours": "4 As at 2.19 Å", "replaces_atom": 75, "counts_as_the_interface": true, "energy_eV": {"r2SCAN": 0.02, "HSE06": 0.02}, "band_offset_shift_eV": {"r2SCAN": -0.01, "HSE06": -0.01}}, {"relaxed_in": "r2SCAN", "place": "the first atomic layer of In₀.₅Al₀.₅As", "sort": "in place of Al", "height_over_the_boundary_A": 1.5, "neighbours": "4 As at 2.19 Å", "replaces_atom": 83, "counts_as_the_interface": true, "energy_eV": {"r2SCAN": 0.05}, "band_offset_shift_eV": {"r2SCAN": -0.01}}, {"relaxed_in": "r2SCAN", "place": "the interior of In₀.₅Al₀.₅As", "sort": "in place of In", "height_over_the_boundary_A": 13.2, "neighbours": "4 As at 2.21 Å", "replaces_atom": 113, "counts_as_the_interface": false, "energy_eV": {"r2SCAN": 0.19}}, {"relaxed_in": "r2SCAN", "place": "the interior of In₀.₅Al₀.₅As", "sort": "in place of Al", "height_over_the_boundary_A": 13.2, "neighbours": "4 As at 2.19 Å", "replaces_atom": 115, "counts_as_the_interface": false, "energy_eV": {"r2SCAN": 0.09, "HSE06": 0.07}}], "change_in_an_electrons_potential_energy": {"about": "In r²SCAN, with the dopant on that lowest site: the median over the other atoms in slices of 4 Å, against the deep atoms of In₀.₅Ga₀.₅As.", "height_over_the_boundary_A": [-26, -22, -18, -14, -10, -6, -2, 1, 6, 10, 14, 18, 22, 26, 29], "eV": [0.0, 0.0, 0.0, 0.0, 0.01, 0.0, 0.0, 0.01, 0.0, 0.0, 0.0, 0.0, 0.0, 0.0, 0.0]}, "structures": {"about": "Cartesian positions in Å, both relaxed in r²SCAN. The doped one has the lowest site at the interface, and began from PET-MAD's relaxed structure. Atoms count from 1.", "cell": [[8.3297, 0.0, 0.0], [0.0, 8.3297, 0.0], [0.0, 0.0, 58.8056]], "boundary_z": 28.64, "clean": ["In -0.001 0.000 0.704", "In 4.164 4.165 0.704", "Ga 4.164 0.000 0.711", "Ga -0.001 4.165 0.711", "As 2.163 -0.084 2.178", "As 6.328 4.081 2.178", "As 6.165 0.085 2.178", "As 2.000 4.249 2.178", "In 2.082 2.082 3.646", "In 6.247 6.247 3.646", "Ga 2.082 6.247 3.648", "Ga 6.247 2.082 3.648", "As 4.247 1.999 5.118", "As 0.082 6.164 5.118", "As 4.082 6.330 5.118", "As -0.083 2.166 5.118", "In -0.001 0.000 6.588", "In 4.164 4.165 6.588", "Ga 4.164 0.000 6.588", "Ga -0.001 4.165 6.588", "As 2.165 -0.083 8.059", "As 6.330 4.082 8.059", "As 6.164 0.083 8.059", "As 1.999 4.248 8.059", "In 2.082 2.082 9.529", "In 6.247 6.247 9.529", "Ga 2.082 6.247 9.529", "Ga 6.247 2.082 9.529", "As 4.247 1.999 11.000", "As 0.082 6.164 11.000", "As 4.081 6.330 11.000", "As -0.084 2.165 11.000", "In 0.000 0.000 12.470", "In 4.164 4.165 12.470", "Ga 4.164 0.000 12.470", "Ga -0.001 4.165 12.470", "As 2.165 -0.083 13.941", "As 6.330 4.082 13.941", "As 6.164 0.083 13.941", "As 1.999 4.248 13.941", "In 2.082 2.082 15.411", "In 6.247 6.247 15.411", "Ga 2.082 6.247 15.411", "Ga 6.247 2.082 15.411", "As 4.247 1.999 16.882", "As 0.082 6.164 16.882", "As 4.081 6.330 16.882", "As -0.084 2.165 16.882", "In -0.001 0.000 18.353", "In 4.164 4.165 18.353", "Ga 4.164 0.000 18.352", "Ga -0.001 4.165 18.352", "As 2.165 -0.083 19.823", "As 6.330 4.082 19.823", "As 6.164 0.083 19.823", "As 1.999 4.248 19.823", "In 2.082 2.083 21.294", "In 6.247 6.247 21.294", "Ga 2.082 6.247 21.293", "Ga 6.247 2.082 21.293", "As 4.248 2.000 22.764", "As 0.083 6.165 22.764", "As 4.081 6.330 22.764", "As -0.084 2.165 22.764", "In -0.001 0.000 24.235", "In 4.164 4.165 24.235", "Ga 4.164 0.000 24.233", "Ga -0.001 4.165 24.233", "As 2.166 -0.081 25.704", "As 6.331 4.083 25.704", "As 6.162 0.082 25.704", "As 1.997 4.246 25.704", "In 2.082 2.083 27.178", "In 6.247 6.247 27.178", "Ga 2.082 6.247 27.171", "Ga 6.247 2.082 27.170", "As 4.251 1.997 28.646", "As 0.086 6.162 28.646", "As 4.077 6.333 28.646", "As -0.088 2.168 28.646", "In -0.001 0.000 30.116", "In 4.164 4.165 30.116", "Al 4.164 0.000 30.113", "Al -0.001 4.165 30.113", "As 2.172 -0.088 31.584", "As 6.337 4.077 31.584", "As 6.156 0.088 31.584", "As 1.992 4.253 31.585", "In 2.082 2.082 33.056", "In 6.247 6.247 33.056", "Al 2.082 6.247 33.054", "Al 6.247 2.082 33.054", "As 4.254 1.994 34.525", "As 0.089 6.158 34.525", "As 4.074 6.337 34.525", "As -0.091 2.172 34.525", "In -0.001 0.000 35.995", "In 4.164 4.165 35.995", "Al 4.164 0.000 35.994", "Al -0.001 4.165 35.994", "As 2.171 -0.089 37.464", "As 6.336 4.076 37.464", "As 6.157 0.089 37.465", "As 1.992 4.254 37.465", "In 2.082 2.083 38.934", "In 6.247 6.247 38.934", "Al 2.082 6.248 38.934", "Al 6.247 2.083 38.934", "As 4.254 1.994 40.404", "As 0.089 6.158 40.404", "As 4.075 6.337 40.404", "As -0.090 2.172 40.404", "In -0.001 0.000 41.874", "In 4.164 4.165 41.874", "Al 4.164 0.000 41.874", "Al -0.001 4.165 41.874", "As 2.171 -0.089 43.344", "As 6.336 4.076 43.344", "As 6.157 0.090 43.344", "As 1.993 4.254 43.344", "In 2.082 2.083 44.813", "In 6.247 6.248 44.813", "Al 2.082 6.248 44.814", "Al 6.247 2.083 44.814", "As 4.253 1.993 46.283", "As 0.089 6.158 46.283", "As 4.075 6.337 46.283", "As -0.090 2.172 46.283", "In -0.001 0.000 47.753", "In 4.164 4.165 47.753", "Al 4.164 0.000 47.753", "Al -0.001 4.165 47.753", "As 2.171 -0.089 49.223", "As 6.336 4.076 49.223", "As 6.158 0.090 49.223", "As 1.993 4.255 49.223", "In 2.082 2.083 50.692", "In 6.247 6.248 50.692", "Al 2.082 6.248 50.693", "Al 6.247 2.083 50.693", "As 4.253 1.993 52.163", "As 0.088 6.158 52.163", "As 4.075 6.337 52.163", "As -0.090 2.172 52.163", "In -0.001 0.000 53.631", "In 4.164 4.165 53.631", "Al 4.164 0.000 53.634", "Al -0.001 4.165 53.634", "As 2.170 -0.090 55.103", "As 6.334 4.075 55.103", "As 6.159 0.090 55.103", "As 1.994 4.255 55.103", "In 2.082 2.083 56.571", "In 6.247 6.248 56.571", "Al 2.082 6.248 56.575", "Al 6.247 2.083 56.575", "As 4.250 1.996 58.042", "As 0.085 6.160 58.042", "As 4.079 6.334 58.042", "As -0.086 2.170 58.042"], "doped": ["In 0.041 0.001 0.746", "In 4.206 4.166 0.746", "Ga 4.206 0.001 0.754", "Ga 0.041 4.166 0.752", "As 2.205 -0.084 2.226", "As 6.370 4.080 2.225", "As 6.207 0.084 2.226", "As 2.042 4.249 2.225", "In 2.124 2.083 3.700", "In 6.290 6.247 3.700", "Ga 2.124 6.247 3.702", "Ga 6.290 2.083 3.702", "As 4.289 1.999 5.177", "As 0.125 6.162 5.179", "As 4.125 6.328 5.176", "As -0.040 2.165 5.179", "In 0.043 -0.001 6.654", "In 4.208 4.163 6.653", "Ga 4.208 -0.001 6.651", "Ga 0.043 4.163 6.657", "As 2.210 -0.085 8.128", "As 6.371 4.080 8.132", "As 6.206 0.081 8.128", "As 2.045 4.245 8.132", "In 2.129 2.078 9.607", "In 6.289 6.247 9.607", "Ga 2.128 6.247 9.607", "Ga 6.290 2.078 9.607", "As 4.292 1.992 11.088", "As 0.127 6.164 11.078", "As 4.126 6.332 11.088", "As -0.038 2.159 11.078", "In 0.045 -0.003 12.558", "In 4.210 4.162 12.556", "Ga 4.210 -0.003 12.576", "Ga 0.045 4.162 12.548", "As 2.201 -0.087 14.047", "As 6.379 4.079 14.025", "As 6.219 0.080 14.047", "As 2.040 4.244 14.025", "In 2.117 2.089 15.512", "In 6.304 6.234 15.512", "Ga 2.119 6.231 15.514", "Ga 6.301 2.091 15.513", "As 4.292 2.006 16.969", "As 0.128 6.133 17.010", "As 4.128 6.318 16.969", "As -0.037 2.191 17.010", "In 0.047 -0.003 18.433", "In 4.211 4.162 18.455", "Ga 4.210 -0.002 18.422", "Ga 0.045 4.162 18.551", "As 2.218 -0.078 19.889", "As 6.323 4.068 20.000", "As 6.204 0.077 19.888", "As 2.097 4.261 19.998", "In 2.168 2.043 21.413", "In 6.253 6.288 21.413", "Ga 2.185 6.315 21.431", "Ga 6.235 2.013 21.431", "As 4.268 1.792 22.990", "As 0.134 6.173 22.807", "As 4.153 6.544 22.990", "As -0.043 2.162 22.807", "In 0.046 0.002 24.264", "In 4.209 4.169 24.252", "B 4.208 0.004 24.254", "Ga 0.042 4.168 24.250", "As 2.423 -0.052 25.522", "As 6.373 4.084 25.700", "As 5.996 0.063 25.517", "As 2.044 4.256 25.698", "In 2.163 2.049 27.097", "In 6.251 6.295 27.093", "Ga 2.191 6.306 27.075", "Ga 6.223 2.033 27.074", "As 4.288 1.998 28.619", "As 0.142 6.217 28.511", "As 4.127 6.345 28.618", "As -0.058 2.126 28.512", "In 0.042 0.006 30.051", "In 4.205 4.172 30.074", "Al 4.206 0.006 30.080", "Al 0.040 4.173 29.959", "As 2.204 -0.081 31.536", "As 6.405 4.085 31.496", "As 6.208 0.094 31.535", "As 2.004 4.258 31.495", "In 2.111 2.099 32.993", "In 6.296 6.244 32.993", "Al 2.110 6.245 32.990", "Al 6.297 2.098 32.990", "As 4.293 2.009 34.457", "As 0.129 6.161 34.478", "As 4.113 6.334 34.457", "As -0.052 2.182 34.478", "In 0.038 0.007 35.946", "In 4.203 4.171 35.944", "Al 4.203 0.007 35.928", "Al 0.038 4.171 35.954", "As 2.214 -0.083 37.414", "As 6.372 4.083 37.423", "As 6.191 0.096 37.413", "As 2.033 4.260 37.423", "In 2.122 2.086 38.894", "In 6.283 6.256 38.894", "Al 2.122 6.256 38.894", "Al 6.283 2.087 38.894", "As 4.292 1.998 40.372", "As 0.127 6.166 40.368", "As 4.113 6.344 40.372", "As -0.051 2.176 40.367", "In 0.038 0.006 41.845", "In 4.203 4.171 41.845", "Al 4.203 0.006 41.848", "Al 0.038 4.171 41.842", "As 2.209 -0.083 43.322", "As 6.375 4.081 43.320", "As 6.197 0.095 43.322", "As 2.031 4.260 43.320", "In 2.120 2.089 44.796", "In 6.286 6.252 44.796", "Al 2.120 6.253 44.796", "Al 6.286 2.089 44.796", "As 4.292 1.999 46.272", "As 0.127 6.163 46.273", "As 4.114 6.341 46.272", "As -0.051 2.177 46.272", "In 0.039 0.005 47.748", "In 4.203 4.170 47.748", "Al 4.203 0.005 47.747", "Al 0.038 4.170 47.748", "As 2.210 -0.085 49.223", "As 6.375 4.080 49.224", "As 6.197 0.094 49.223", "As 2.032 4.259 49.224", "In 2.122 2.087 50.699", "In 6.286 6.252 50.699", "Al 2.121 6.252 50.699", "Al 6.286 2.086 50.699", "As 4.293 1.996 52.175", "As 0.128 6.161 52.175", "As 4.115 6.340 52.175", "As -0.050 2.175 52.175", "In 0.039 0.003 53.650", "In 4.204 4.168 53.650", "Al 4.204 0.003 53.652", "Al 0.039 4.168 53.652", "As 2.210 -0.088 55.127", "As 6.374 4.077 55.127", "As 6.199 0.092 55.127", "As 2.034 4.257 55.127", "In 2.123 2.085 56.601", "In 6.287 6.250 56.601", "Al 2.123 6.249 56.605", "Al 6.287 2.084 56.605", "As 4.291 1.997 58.078", "As 0.126 6.162 58.077", "As 4.119 6.335 58.078", "As -0.045 2.170 58.077"]}, "run_times": ["r²SCAN relaxation in our DFT code, 12 runs (160 atoms): 346 to 516 s each on 16 vCPUs (AMD EPYC).", "search of the dopant's sites with the learned potential PET-MAD (160 atoms): 242 s on 16 vCPUs (AMD EPYC).", "r²SCAN single point in our DFT code, 13 runs (2 to 160 atoms): 6 to 140 s each on 16 vCPUs (AMD EPYC, Intel Xeon).", "r²SCAN single point in our DFT code, 14 runs (160 to 320 atoms): 126 to 533 s each on 32 vCPUs (AMD EPYC).", "HSE06 single point in our DFT code, 10 runs (160 atoms): 151 to 223 s each on 32 vCPUs (AMD EPYC).", "HSE06 single point in our DFT code, 2 runs (2 atoms): 10 to 11 s each on 16 vCPUs (AMD EPYC).", "r²SCAN relaxation in our DFT code, 4 runs (320 atoms): 137 to 353 s each on 32 vCPUs (AMD EPYC).", "r²SCAN band edges of a bulk crystal in our DFT code, 4 runs (8 atoms): 7 to 19 s each on 16 vCPUs (AMD EPYC).", "HSE06 band edges of a bulk crystal in our DFT code, 2 runs (8 atoms): 29 to 33 s each on 16 vCPUs (AMD EPYC)."]}